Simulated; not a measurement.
{"title": "SiF₂ leaving (*Ge)₂(*GeF)SiF, with its neighbour's F, on Si(100)-(2×1), with one F on each dimer atom", "sort": "elimination of a divalent product", "process": "chemical etching, by neutral molecules or atoms in a vacuum, with no ions, light or solvent", "equation": "(*Ge)₂(*GeF)SiF → the surface without it + SiF₂(g)", "notation": "A star marks an atom that is bound to the rest of the solid, a dot a dangling bond, and (g) one molecule or atom in the gas.", "surface": "Si(100)-(2×1), with one F on each dimer atom. Ge took the place of three of the Si atoms that bind the reacting atom to the solid.", "series": [{"series": "A surface atom takes its neighbour's end group and leaves with two (the surface: Si(100)-(2×1), with one F on each dimer atom; the site: 1; the atom's end groups: F; the atom's bonds to the solid: 3; the group that moves: F)", "what_changes": "the atom's replaced neighbours", "here": "3 Ge"}, {"series": "A surface atom takes its neighbour's end group and leaves with two (the surface: Si(100)-(2×1), with one X on each dimer atom; the site: 1; the atom's end groups: X; the atom's bonds to the solid: 3; the atom's replaced neighbours: 3 Ge; the group that moves: X)", "what_changes": "the halogen X", "here": "F"}], "method": {"slab": "The slab was cut from the bulk crystal, with 7 atomic layers and an H-capped back. The lowest 2 layers and their H are held. For this record DFT relaxed all but the 32 held atoms of the slab's 80 (Ge₃Si₅₃H₁₆F₈), in a periodic cell of 10.87 by 10.87 Å at 90° (1.18 nm²) that is 25 Å high.", "dft": "Plane-wave PAW DFT, with a cutoff of 570 eV (around which the plane waves fade out), a 2×2 mesh of k-points shifted from Γ by 0.5 and 0.5 of a step, Gaussian smearing of 0.01 eV and a dipole correction. Each gas is one molecule in a box, at the same cutoff. Structures were converged on r²SCAN+rVV10's own forces, to 0.03 eV/Å unless a doubt says otherwise, by our optimiser, in which a learned potential only chooses the next point. Each energy is then a single point with a search for lower electronic states, magnetic ones included. The values in HSE06-D3(BJ), rev-vdW-DF2 and RPBE are such single points on r²SCAN+rVV10's structures, and not those methods' own minima or saddles. RPBE has no dispersion term, so can put a state that dispersion binds, as it does a large adsorbed molecule, far too high.", "search": "Paths were searched with the potential PET-MAD (PET-MAD-S 1.6, learned from r²SCAN without spin), with D3(BJ) added. From 3 choices of reacting atoms it relaxed 97 poses with the bonds half made, tried to climb from 9 of them to saddles, and drove the bonds from 10 other starts, and found 6 paths, repeats included. The choices were of these sorts: directly; with the two other neighbours drawn together; with the giver drawn towards the vacancy. 6 of the lowest paths were then tried in DFT. The record gives the lowest, preferring those without side reactions. Each saddle has a negative curvature in DFT, and was followed down on both sides. A lower path, or another reaction altogether, may exist. Beside those counts, a second search from 27 new starts, with another learned potential, offered DFT two further paths. The path that is given came from it. The lowest product was also sought by a second search, from new starts.", "zero_point_terms": "They are harmonic, from the vibrations of 14 atoms at and around the reacting bonds, with all the others held."}, "known_errors": ["Against seven measured activation energies of eliminations from silanes, halodisilanes and germanes in the gas, r²SCAN+rVV10 with zero-point terms was off by 0.18 eV on average (8%), and missed our mark on the changes between like reactions (0.28 eV off, or about 100% of their mean size). On those molecules ωB97M-V (7%) and CCSD(T) (5%) met our marks. Taking SiF₂, SiCl₂, GeCl₂ or GeBr₂ out of a whole dimer on a perfect (100) terrace needed about twice the energy that their measured desorption temperatures imply (2.1 eV or 93% more, for an assumed prefactor of 10¹⁴ per second), which missed our mark, so a real face probably loses them by another route.", "In a random 44 steps with a whole barrier, a harder search from another seed moved that by a mean 0.04 eV (3%), and lowered no highest saddle by over 0.05 eV, but in two it found only a barrier 0.3 or 0.5 eV (5 or 48%) higher. Of eight with a partial or stray path, it lowered one by 1.05 eV (75% of those barriers' mean). Of 11 with no barrier, it gave a saddle in one. ", "Energies are electronic ones, extrapolated to no smearing, with no zero-point, thermal or entropy terms and no spin–orbit coupling. They hold for this slab and coverage, and the slab's size wasn't varied for this case."], "doubts": ["This takes an atom from a perfect terrace, and leaves its neighbour stranded beside the vacancy. On a real face that neighbour can move away, and atoms at steps and defects can leave first, which weren't calculated."], "reacting_bonds": {"mechanism_searched": "The reacting Si atom takes F from a neighbour to which it's bonded, and parts from all three of its neighbours.", "site_and_mechanism": "directly", "bonds_to_form": ["Si49–F76"], "bonds_to_break": ["Ge52–F76", "Si49–Ge41", "Si49–Ge48", "Si49–Ge52"]}, "outcome": "Two saddles were found on the path. After that the new bonds are made, but what leaves had to be dragged off, and fell back when it was let go, so the path's end is no minimum. The path's end lies 0.48 eV above saddle 2, so the whole step needs more than its barrier. The step's largest rise is from the surface before the step to the products apart.", "values": [{"quantity": "barrier, for a part of the step", "definition": "The energy of saddle 2 less that of the surface before the step. It's the path's largest rise from a minimum to a later saddle.", "eV": {"r²SCAN+rVV10": 2.51, "HSE06-D3(BJ)": 2.58, "rev-vdW-DF2": 2.09, "RPBE": 2.29}, "agreement": "The slab's 3 methods with dispersion span 0.49 eV, or 20% of r²SCAN+rVV10's value.", "zero_point_term_to_add_eV": {"r²SCAN+rVV10": -0.06}}, {"quantity": "largest rise", "definition": "Each method's own largest rise from one state to a later one, between the reactants and the products, among the states that it calculated. In r²SCAN+rVV10 it's from the surface before the step to the products apart.", "eV": {"r²SCAN+rVV10": 3.16, "HSE06-D3(BJ)": 3.17, "rev-vdW-DF2": 2.3, "RPBE": 2.29}, "agreement": "The slab's 3 methods with dispersion span 0.87 eV, or 28% of r²SCAN+rVV10's value.", "zero_point_term_to_add_eV": {"r²SCAN+rVV10": -0.11}}, {"quantity": "reaction energy", "definition": "The energy of the products apart less that of the surface before the step. It's negative where the step releases energy. The surface after is the lowest of 4 relaxed forms.", "eV": {"r²SCAN+rVV10": 3.16, "HSE06-D3(BJ)": 3.17, "rev-vdW-DF2": 2.3, "RPBE": 1.87}, "agreement": "The slab's 3 methods with dispersion agree on the sign, and span 0.87 eV, or 28% of r²SCAN+rVV10's value. RPBE, without dispersion, has the same sign as r²SCAN+rVV10.", "zero_point_term_to_add_eV": {"r²SCAN+rVV10": -0.11}}], "notes": ["Where two minima follow each other on the path, the saddle between them wasn't located. They can differ in conformation or in bonding.", "A separate search over sites and conformers found no product of this equation alone that lies more than 0.05 eV below this path's.", "No rate is given, since the barrier or the vibrations that were calculated don't support one."], "states": {"about": "All of these are r²SCAN+rVV10's, unless a key names another method. An atom's number is its place in the cell, and a bonded neighbour is any atom within about 1.3 times the sum of the covalent radii, which at a saddle can be a mere contact. Energies count from the surface before the step, with any arriving gas far away. An imaginary wavenumber is from DFT's curvature along a direction that the optimiser's model gave, so its size is a lower limit. Bader's charges are left out where their basins were doubtful, and on a slab with covalent bonds between like atoms, where their signs can mislead. Löwdin's are on another scale, and are too positive by the electrons that their orbitals miss, as their mean shows. Atoms' moments are Hirshfeld's. A slab's gap and edges are those of the whole thin slab at its k-points, surface states and underside included, so they aren't the material's own. Those points omit Γ, so they can overstate even the slab's gap, and serve only to compare states. Where a molecule has no bound empty level, its LUMO is a state of its box. The dipole is the whole cell's, and is positive where its positive end is on top.", "in_order": [{"state": "the surface before the step", "is": "a minimum", "energy_eV": 0.0, "lengths_Å": {"Si49–F76": 3.48, "Ge52–F76": 1.75, "Si49–Ge41": 2.38, "Si49–Ge48": 2.38, "Si49–Ge52": 2.46}, "bonded_neighbours_Å": {"Ge41": "Si49 2.38, Si50 2.38, Si34 2.40, Si37 2.41", "Ge48": "Si49 2.38, Si56 2.38, Si33 2.40, Si36 2.41", "Si49": "F73 1.60, Ge48 2.38, Ge41 2.38, Ge52 2.46", "Ge52": "F76 1.75, Si44 2.40, Si43 2.40, Si49 2.46", "F76": "Ge52 1.75"}, "loewdin_charges_e": {"Ge41": -0.17, "Ge48": -0.17, "Si49": 0.78, "Ge52": 0.53, "F76": -0.47, "mean of all atoms": 0.04}, "gap_eV": {"r²SCAN+rVV10": 1.44, "HSE06-D3(BJ)": 1.88}, "band_edges_from_the_vacuum_eV": {"r²SCAN+rVV10": {"highest_filled": -6.8, "lowest_empty": -5.36}, "HSE06-D3(BJ)": {"highest_filled": -7.17, "lowest_empty": -5.29}}, "dipole_e_Å": -1.08}, {"state": "the path's start", "is": "a minimum", "energy_eV": 0.0, "lengths_Å": {"Si49–F76": 3.48, "Ge52–F76": 1.75, "Si49–Ge41": 2.38, "Si49–Ge48": 2.38, "Si49–Ge52": 2.46}}, {"state": "saddle 1", "is": "a saddle", "energy_eV": 1.18, "lengths_Å": {"Si49–F76": 2.01, "Ge52–F76": 1.98, "Si49–Ge41": 2.39, "Si49–Ge48": 2.39, "Si49–Ge52": 2.39}, "angles_deg": {"Ge52–F76–Si49": 74, "Ge41–Si49–F76": 122, "Ge48–Si49–F76": 121, "Ge52–Si49–F76": 53}, "imaginary_wavenumber_per_cm": 204, "bonded_neighbours_Å": {"Ge41": "Si50 2.38, Si49 2.39, Si34 2.40, Si37 2.41", "Ge48": "Si56 2.38, Si49 2.39, Si33 2.40, Si36 2.41", "Si49": "F73 1.60, F76 2.01, Ge48 2.39, Ge52 2.39, Ge41 2.39", "Ge52": "F76 1.98, Si43 2.36, Si44 2.36, Si49 2.39", "F76": "Ge52 1.98, Si49 2.01"}, "loewdin_charges_e": {"Ge41": -0.17, "Ge48": -0.17, "Si49": 0.97, "Ge52": 0.32, "F76": -0.46, "mean of all atoms": 0.04}, "gap_eV": {"r²SCAN+rVV10": 1.45, "HSE06-D3(BJ)": 1.88}, "dipole_e_Å": -0.98}, {"state": "intermediate 1", "is": "a minimum", "energy_eV": 0.19, "lengths_Å": {"Si49–F76": 1.59, "Ge52–F76": 3.14, "Si49–Ge41": 2.38, "Si49–Ge48": 2.38, "Si49–Ge52": 3.11}}, {"state": "saddle 2", "is": "a saddle", "energy_eV": 2.51, "lengths_Å": {"Si49–F76": 1.58, "Ge52–F76": 3.33, "Si49–Ge41": 2.47, "Si49–Ge48": 3.36, "Si49–Ge52": 3.82}, "angles_deg": {"Ge52–F76–Si49": 96, "Ge41–Si49–F76": 114, "Ge48–Si49–F76": 104, "Ge52–Si49–F76": 60}, "imaginary_wavenumber_per_cm": 161, "bonded_neighbours_Å": {"Ge41": "Si34 2.39, Si50 2.43, Si37 2.43, Si49 2.47", "Ge48": "Si36 2.38, Si56 2.41, Si33 2.43", "Si49": "F76 1.58, F73 1.60, Ge41 2.47", "Ge52": "Si43 2.43, Si44 2.46", "F76": "Si49 1.58"}, "loewdin_charges_e": {"Ge41": -0.14, "Ge48": -0.11, "Si49": 1.21, "Ge52": 0.09, "F76": -0.44, "mean of all atoms": 0.04}, "moments_muB": {"cell": 0.0, "Si49": 0.39, "Ge48": -0.27}, "gap_eV": {"r²SCAN+rVV10": 0.33, "HSE06-D3(BJ)": 0.62}, "dipole_e_Å": -0.78}, {"state": "intermediate 2", "is": "a minimum", "energy_eV": 2.49, "lengths_Å": {"Si49–F76": 1.59, "Ge52–F76": 3.44, "Si49–Ge41": 2.47, "Si49–Ge48": 3.65, "Si49–Ge52": 3.9}}, {"state": "the path's end", "is": "no minimum, but the point to which the atoms were dragged", "energy_eV": 2.99, "lengths_Å": {"Si49–F76": 1.59, "Ge52–F76": 5.88, "Si49–Ge41": 4.64, "Si49–Ge48": 5.07, "Si49–Ge52": 5.03}}, {"state": "the surface after the step", "is": "a minimum", "bonded_neighbours_Å": {"Ge41": "Si37 2.41, Si34 2.43, Si50 2.49", "Ge48": "Si36 2.41, Si33 2.43, Si56 2.49", "Ge52": "Si44 2.45, Si43 2.45"}, "loewdin_charges_e": {"Ge41": -0.07, "Ge48": -0.08, "Ge52": 0.11, "mean of all atoms": 0.04}, "gap_eV": {"r²SCAN+rVV10": 0.7, "HSE06-D3(BJ)": 1.05}, "band_edges_from_the_vacuum_eV": {"r²SCAN+rVV10": {"highest_filled": -6.36, "lowest_empty": -5.65}, "HSE06-D3(BJ)": {"highest_filled": -6.61, "lowest_empty": -5.57}}, "dipole_e_Å": -0.76}, {"state": "the leaving gas", "is": "a molecule of SiF₂", "lengths_Å": {"Si49–F76": 1.6}, "bonded_neighbours_Å": {"Si49": "F73 1.60, F76 1.60", "F76": "Si49 1.60"}, "loewdin_charges_e": {"Si49": 1.11, "F76": -0.46, "mean of all atoms": 0.06}, "homo_lumo_gap_eV": {"r²SCAN+rVV10": 4.47, "HSE06-D3(BJ)": 5.39}}]}, "structures": {"about": "Positions in Å of the reacting groups and the atoms that hold them, with the vacuum along +z. The minima and saddles are r²SCAN+rVV10's. The slab is periodic in its plane, so two bonded atoms may be printed a cell apart.", "the path's start": "Si33 -0.01 5.45 12.45; Si34 2.70 8.17 12.45; Si36 2.72 2.70 12.26; Si37 5.45 5.43 12.26; Ge41 4.13 6.76 13.77; Si43 4.00 1.37 13.72; Si44 6.78 4.15 13.72; Ge48 1.39 4.02 13.77; Si49 3.20 4.95 15.00; Si50 5.99 7.67 14.97; Ge52 4.94 3.21 14.93; Si56 0.48 2.17 14.97; F73 2.82 5.33 16.50; F76 5.41 2.75 16.55", "saddle 1": "Si33 -0.02 5.44 12.46; Si34 2.71 8.18 12.45; Si36 2.70 2.70 12.28; Si37 5.46 5.45 12.28; Ge41 4.13 6.77 13.79; Si43 3.98 1.30 13.73; Si44 6.85 4.18 13.73; Ge48 1.38 4.02 13.79; Si49 3.15 5.01 15.07; Si50 5.98 7.69 14.98; Ge52 4.80 3.35 14.56; Si56 0.46 2.18 14.98; F73 2.48 5.68 16.35; F76 4.22 3.92 16.37", "saddle 2": "Si33 0.03 5.46 12.48; Si34 2.67 8.22 12.41; Si36 2.76 2.68 12.25; Si37 5.38 5.37 12.31; Ge41 4.06 6.80 13.75; Si43 4.08 1.40 13.74; Si44 6.67 4.07 13.79; Ge48 1.57 4.08 13.76; Si49 2.67 6.53 15.78; Si50 5.98 7.69 14.94; Ge52 4.68 3.36 15.04; Si56 0.59 2.24 14.96; F73 1.13 6.11 15.90; F76 3.40 5.77 16.96", "the surface after the step": "Si33 0.01 5.49 12.46; Si34 2.67 8.15 12.46; Si36 2.77 2.75 12.27; Si37 5.40 5.38 12.27; Ge41 3.89 6.51 13.76; Si43 4.10 1.45 13.74; Si44 6.70 4.05 13.74; Ge48 1.65 4.26 13.76; Si50 5.83 7.51 14.95; Ge52 4.77 3.39 15.10; Si56 0.64 2.33 14.95"}, "run_times": ["r²SCAN+rVV10 relaxation, with the learned potential PET-MAD choosing the steps, 8 runs (77 to 80 atoms): 29 to 191 s each on 16 vCPUs (AMD EPYC, Intel Xeon).", "r²SCAN+rVV10 single point, with a search for lower electronic states, 15 runs (77 to 80 atoms): 52 to 417 s each on 16 vCPUs (AMD EPYC, Intel Xeon).", "search for the step's paths with the learned potential PET-MAD and D3(BJ) (80 atoms): 2,518 s on 16 vCPUs (AMD EPYC).", "starts for a second search with the learned potential PET-MAD and D3(BJ) (80 atoms): 424 s on 8 vCPUs (AMD EPYC).", "searches for saddles and their ends with a learned potential, and not DFT (80 atoms): 30 s on one shared H100.", "single points on a second search's paths with the learned potential PET-MAD and D3(BJ) (80 atoms): 49 s on 4 vCPUs (AMD EPYC).", "r²SCAN+rVV10 search for saddles and their ends in the DFT code, with the learned potential PET-MAD choosing the steps (80 atoms): 7,153 s on 16 vCPUs (AMD EPYC).", "search for the lowest product with the learned potential PET-MAD and D3(BJ) (80 atoms): 74 s on 16 vCPUs (AMD EPYC).", "first guesses at the step's saddles with the learned potential PET-MAD and D3(BJ) (80 atoms): 155 s on 16 vCPUs (Intel Xeon).", "relaxations with a learned potential, and not DFT (77 atoms): 8 s on one shared H100.", "checks of the proposed structures with the learned potential PET-MAD and D3(BJ) (80 atoms): 14 s on 8 vCPUs (Intel Xeon).", "r²SCAN+rVV10 relaxation of a molecule in the DFT code, with the learned potential PET-MAD choosing the steps (3 atoms): 26 s on 8 vCPUs (Intel Xeon).", "r²SCAN+rVV10 single point of a molecule in the DFT code, with a search for lower electronic states (3 atoms): 40 s on 8 vCPUs (AMD EPYC).", "rev-vdW-DF2 single point of a molecule in the DFT code, with a search for lower electronic states (3 atoms): 19 s on 8 vCPUs (AMD EPYC).", "RPBE single point of a molecule in the DFT code, with a search for lower electronic states (3 atoms): 7 s on 8 vCPUs (AMD EPYC).", "HSE06-D3(BJ) single point of a molecule in the DFT code, with a search for lower electronic states (3 atoms): 18 s on 8 vCPUs (AMD EPYC).", "rev-vdW-DF2 single point, with a search for lower electronic states (80 atoms): 92 s on 16 vCPUs (Intel Xeon).", "RPBE single point, with a search for lower electronic states (80 atoms): 36 s on 16 vCPUs (AMD EPYC).", "HSE06-D3(BJ) single point, with a search for lower electronic states (80 atoms): 26 s on one H200.", "rev-vdW-DF2 single points on 3 structures in the DFT code, with a search for lower electronic states (80 atoms): 217 s on 16 vCPUs (AMD EPYC).", "RPBE single points on 3 structures in the DFT code, with a search for lower electronic states (80 atoms): 244 s on 16 vCPUs (AMD EPYC).", "HSE06-D3(BJ) single points on 3 structures in the DFT code, with a search for lower electronic states (80 atoms): 46 s on one H200.", "r²SCAN+rVV10 force constants by finite differences in the DFT code, 4 runs (77 to 80 atoms): 505 to 2,488 s each on 16 vCPUs (AMD EPYC, Intel Xeon).", "r²SCAN+rVV10 force constants by finite differences in the DFT code (3 atoms): 50 s on 8 vCPUs (AMD EPYC)."]}